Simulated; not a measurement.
{"formula": "Cs4BrCl3", "space_group": "Cmmm", "property": "relaxed structure and formation energy", "method": {"name": "r²SCAN+rVV10", "program": "dft"}, "notes": ["A learned potential took the relaxation's first steps, and DFT finished it. No distortion of lower symmetry was looked for, except any that an order of spins or orbitals brings, so the crystal may be unstable against one.", "The hull is built from a list of measured and predicted phases of these elements, in the same method. Most of those were relaxed by a learned potential and then loosely by DFT, which in a few left the potential's cell as it was.", "A label such as Cs1 counts that element's sites, in the structure's order.", "The formation energy is relative to bcc Cs, solid Br₂ and Cl₂ molecules.", "Our list of phases has no other structure of this formula, so none was compared.", "The gap of a halide in r²SCAN+rVV10 is typically 25 to 35% too narrow, by our tests."], "values": {"formation_energy_eV_per_atom": -2.228, "energy_above_hull_meV_per_atom": 43, "cohesive_energy_eV_per_atom": 3.29, "band_gap_eV": 5.14, "gap_is_direct": true, "least_direct_gap_eV": 5.14, "density_g_per_cm3": 3.48, "volume_Å3_per_atom": 42.87, "magnetic_order": "none", "dimensions_of_bonding": 3, "is_polar": false, "nearest_neighbours_Å": {"Cs–Cl": 3.44, "Cs–Br": 3.56}, "neighbours": {"Cs1": "4 Cl (2 at 3.44 and 2 at 3.50 Å) and 2 Br at 3.56 Å [CsCl₄Br₂ octahedron]", "Cs2": "5 Cl (1 at 3.44 and 4 at 3.50 Å) and 1 Br at 3.56 Å [CsCl₅Br octahedron]", "Br": "6 Cs at 3.56 Å", "Cl1": "6 Cs at 3.44 Å", "Cl2": "6 Cs at 3.50 Å"}, "lowest_mixture_of_other_formulas": [{"formula": "CsCl", "space_group": "Pm-3m", "share_of_atoms": 0.75, "formation_energy_eV_per_atom": -2.341, "structure_is_from": "the Materials Project"}, {"formula": "CsBr", "space_group": "Pm-3m", "share_of_atoms": 0.25, "formation_energy_eV_per_atom": -2.06, "structure_is_from": "the Materials Project"}], "energy_above_that_mixture_meV_per_atom": 43}, "structure": {"cell": {"a": 9.9, "b": 14, "c": 4.949}, "sites": [["Cs", "4g", 0.2416, 0, 0], ["Cs", "4j", 0, 0.2459, 0.5], ["Br", "2c", 0.5, 0, 0.5], ["Cl", "2d", 0, 0, 0.5], ["Cl", "4e", 0.25, 0.25, 0]], "relaxed_in": "r²SCAN+rVV10", "before_relaxation": {"source": "a calculated one from the Alexandria database", "space_group": "Cmmm", "cell": {"a": 10.146, "b": 14.314, "c": 5.048}, "sites": [["Cs", "4g", 0.2413, 0, 0], ["Cs", "4j", 0, 0.246, 0.5], ["Br", "2c", 0.5, 0, 0.5], ["Cl", "2d", 0, 0, 0.5], ["Cl", "4e", 0.25, 0.25, 0]]}}, "notes_on_the_results": {"notes": ["The relaxed crystal is itself among the listed phases, one from Alexandria.", "No moments survive from a start with parallel spins.", "The band gap is direct, at Γ."], "on_the_method": {"known_error": "On compounds with a large volume per atom in our tests, it missed measured formation enthalpies by 0.06 eV per atom and volumes by 1.7% on average. Its competing phases and elements may have used any of our builds. Put on one zero, their energies agreed within 0.13 meV per atom in nine of ten, but about one magnetic run in fifty ended in another state."}}, "run_times": {"relaxation_and_ground_state": ["The learned potential PET-MAD, first guess at the structure, which DFT may not use (8 atoms): 8 s on 4 vCPUs (AMD EPYC).", "r²SCAN+rVV10 single point (8 atoms, 32 k-points, spin-polarised): 21 s on 4 vCPUs (Intel Xeon).", "r²SCAN+rVV10 relaxation (8 atoms, 32 k-points, 5 steps): 18 s on 4 vCPUs (Intel Xeon).", "r²SCAN+rVV10 relaxation (8 atoms, 120 k-points, 2 steps): 4 s on 16 vCPUs (AMD EPYC).", "r²SCAN+rVV10 single point with band energies, 2 runs (8 atoms, 32 k-points): 11 s (bands at 4 k-points) and 24 s (bands at 45 k-points) on 4 vCPUs (Intel Xeon).", "Together these used 6.5 vCPU-minutes."]}}